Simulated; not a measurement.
{"formula": "Fe2Nb2O7", "space_group": "C2/m", "property": "band gap and magnetic moments under pressure", "method": {"name": "r²SCAN+U (U = 2.5 eV on Fe), from cells of slightly less and more volume with the shape and atoms relaxed, at 0 K", "program": "dft", "known_error": "In our tests of r²SCAN on nine mostly stiff crystals without moments, the gap's dE/d ln V was on average 1.0 eV from the measured one and its dE/dP 7 meV per GPa, though a soft crystal's error per GPa can be many times that, and those tests say nothing of a magnet's slopes."}, "notes": ["The remaining notes are on the crystal's structure and ground state.", "In our tests on oxides, the gap in r²SCAN with a U missed measured ones by 0.5 eV on average, and was about as often too wide as too narrow.", "r²SCAN+U can choose the wrong magnetic order, or give one to a crystal that really has none."], "caution": "Some of these results are doubtful; see the notes after them.", "structure": {"cell": {"a": 6.61, "b": 8.908, "c": 5.254, "beta": 100.19}, "sites": [["Fe", "4g", 0, 0.3086, 0], ["Nb", "4i", 0.2572, 0, 0.3918], ["O", "2c", 0, 0, 0.5], ["O", "4i", 0.4336, 0, 0.7234], ["O", "8j", 0.2322, 0.1737, 0.1992]], "relaxed_in": "r²SCAN+U (U = 2.5 eV on Fe)", "starting_structure": "a calculated one from the Open Quantum Materials Database"}, "values": {"gap_slope_with_pressure_meV_per_GPa": null, "gap_slope_with_log_volume_eV": null, "least_direct_gap_slope_with_log_volume_eV": null, "log_moment_slope_with_log_volume": 0.05, "hydrostatic_bulk_modulus_GPa": 87.4}, "ground_state": {"method": "r²SCAN+U", "program": "dft", "energy_above_hull_meV_per_atom": 62, "band_gap_eV": 1.9, "magnetic_order": "antiferromagnetic"}, "notes_on_the_results": {"notes": ["With 2% less and more volume (steps of 0.02 in ln V), and the shape and atoms relaxed, in the same magnetic order, the pressure changes by +1.71 and −1.79 GPa, which is a bulk modulus of 87.4 GPa. Each 1% of volume changes a by −0.10%, b by 0.99% and c by 0.15%, and the angles too.", "The r²SCAN+U gap changes by −43 meV when squeezed and by +63 meV when stretched. Those make no single slope. The squeezed side alone gives a dE/d ln V of 2.16 eV and the stretched side 3.15, and neither counts as a result.", "The least direct gap changes by −42 meV when squeezed and by +62 meV when stretched. Those make no single slope. The squeezed side alone gives a dE/d ln V of 2.12 eV and the stretched side 3.10, and neither counts as a result.", "The integral of the spin density's size, which is 0.71 μB per atom, changes by −0.11% when squeezed and by +0.11% when stretched, so d ln m/d ln V is 0.05.", "Its elastic constants didn't settle whether the structure is mechanically stable, and these results are for it with its symmetry kept.", "The remaining notes are on the crystal's structure and ground state.", "The lowest calculated mixture of competing phases rests on the fitted energy of Fe, with which that metal's compounds are usually off by 0.1 eV for each of its atoms, and seldom by over 0.3. Alloys and other metal-rich compounds of Fe are left out in r²SCAN+U, and one of them might lower the mixture."]}, "run_times": {"this_property": ["r²SCAN+U relaxation in a fixed cell, 9 runs (22 atoms, 147 k-points, spin-polarised): from 27 s (4 steps) to 54 s (6 steps) on 16 vCPUs (AMD EPYC), summing to 5.7 min.", "r²SCAN+U single point with band energies, 3 runs (22 atoms, 147 k-points, bands at 59 k-points, spin-polarised): 22 to 27 s each on 16 vCPUs (AMD EPYC), summing to 71 s.", "Together these used 1.8 vCPU-hours."]}}